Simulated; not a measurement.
{"formula": "MnZr4(PO4)6", "space_group": "R-3", "property": "magnetic ground state among collinear orders", "method": {"name": "r²SCAN+U (U = 1.7 eV on Mn)", "program": "dft", "known_error": "On oxides and halides with a U in our tests, it told rightly whether a magnet has a net moment or is an antiferromagnet in 158 of 184, missed measured ordered moments by 0.3 μB on average, and gave an order to 10 of 11 that really have none. Its competing phases and elements may have used one too. Put on one zero, their energies agreed within 0.13 meV per atom in nine of ten, but about one magnetic run in fifty ended in another state."}, "notes": ["The moments are spins alone, and a site's is that within a sphere whose radius is about 0.4 of its atom's shortest bond.", "In our tests on oxides of divalent Mn or Ni, the gap in r²SCAN with a U was mostly too narrow, by up to 1.8 eV."], "caution": "Some of these results are doubtful; see the notes after them.", "structure": {"cell": {"a": 8.902, "c": 21.799}, "sites": [["Mn", "3a", 0, 0, 0], ["Zr", "6c", 0, 0, 0.1472], ["Zr", "6c", 0, 0, 0.3667], ["P", "18f", 0.0135, 0.2956, 0.7456], ["O", "18f", 0.0166, 0.1983, 0.6891], ["O", "18f", 0.02, 0.2057, 0.416], ["O", "18f", 0.0181, 0.1999, 0.8039], ["O", "18f", 0.0301, 0.8434, 0.923]], "relaxed_in": "r²SCAN+U (U = 1.7 eV on Mn)", "starting_structure": "a calculated one from the Open Quantum Materials Database"}, "values": {"magnetic_order": "ferromagnetic", "kind_of_order_is_decided_in_this_method": false, "net_moment_μB_per_formula_unit": 5.0, "magnetisation_T": 0.12, "site_moments_μB": {"Mn": 4.41}}, "ground_state": {"method": "r²SCAN+U", "program": "dft", "energy_above_hull_meV_per_atom": 2}, "notes_on_the_results": {"notes": ["The magnetic order is undecided, since the lowest states are too close to rank with confidence. One of them has opposed spins and no net moment, and the values are for another. The spins lie 8.9 Å or more apart and hardly couple, so they would be paramagnetic at all but the lowest temperatures.", "This is the lowest state found from four collinear starts. With the full k-points, and relaxed only where that promised a gain, the best other state, in which the share of Mn–Mn pairs that are opposed is all at 8.90 Å, lies within 0.1 meV per Mn of it. The gap depends on the order: in r²SCAN+U and on the same k-points, another state, with opposed spins and no net moment, has a gap that is 0.06 eV wider."]}}